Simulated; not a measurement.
{"reaction": "WCl5 + NH3 → WCl4(NH2) + HCl", "what": "Exchange of Cl in tungsten pentachloride with NH3, in the gas", "ligands": {"NH2": "amido"}, "about": "Each species is calculated as one uncharged molecule in vacuum, in its lowest form found, whatever its form in a real solid, liquid or vapour. Molecules are chosen to fill series, and some have never been made.", "series": ["Exchange of Cl in MCl5 with NH3, in the gas", "Exchange of X in WX5 with NH3, in the gas", "Exchange of Cl in WCl5 with a co-reactant, in the gas"], "method": {"program": "The DFT code, in Gaussian basis sets, with all electrons and scalar relativity (X2C).", "structures": "Shapes, conformers and spins were searched with the learned potential OrbMol-v2. The lowest few of each spin were then relaxed in PBE0-D3(BJ), which also gave the harmonic vibrations. That used x2c-TZVPPall on C and H, and the energies' basis on other atoms.", "energies": "Single points on those structures, each with a search for lower electronic states, in x2c-TZVPPall (quadruple zeta from K on) with added diffuse functions, and with no counterpoise correction. Open shells are unrestricted, and so is a singlet where that lowers it. Each species has the spin that is lowest in ωB97M-V, which is the main method. ωB97M(2) is a double hybrid. Its second-order term can fail badly for a partly filled d shell, above all in the first row.", "CCSD(T)": "On restricted Hartree–Fock orbitals, in x2c-TZVPPall, plus MP2's change on going to x2c-QZVPPall with added diffuse functions. Hf to Hg instead have cc-pwCVTZ-PP and cc-pwCVQZ-PP, with core potentials. The valence is correlated, with any shells just under it, and the rest is frozen. It isn't extrapolated to a complete basis.", "thermal_terms": "An ideal gas at 1 bar, of rigid rotors with PBE0-D3(BJ)'s unscaled harmonic vibrations. The entropy of modes under about 100 cm⁻¹ is damped by Grimme's formula. Only one conformer counts, so entropies and free energies of floppy molecules are rough. All the methods share these terms, and the spin–orbit shift.", "charges_and_bond_orders": "Intrinsic charges and spin populations come from the DFT code's own form of intrinsic atomic orbitals, and bond orders are Wiberg–Mayer indices in similar orbitals.", "spin_orbit_coupling": "Its shift is that of self-consistent two-component PBE0, in a triple-zeta basis with spin–orbit core potentials on heavy atoms. A light degenerate radical has its first-order lowering instead, and a free F, Cl or Br atom has its hydride's shift plus that lowering (an atom's from the DFT code's built-in PBE atom)."}, "check_against_measurements": "This reaction counts as unchecked, as the check had too few cases like it. On 30 measured exchange enthalpies (nearly all the mean, per ligand, of replacing all of a centre's halides, methyls or hydrides with HF or water), ωB97M-V is off by a mean of 5 kJ/mol (11%), and passes the marks that were set beforehand.", "check_of_the_search": "Of 139 random reactions that were searched again, with 2.5 times the effort and other random starts, 0 of 263 species and 2 of 32 saddles came out over 4 kJ/mol lower. The largest fall in a barrier was 41 kJ/mol (13%). The reaction enthalpies moved by a mean of 0.1 kJ/mol (0.04%). That leaves out 1 whose repeat hadn't ended.", "doubts": ["WCl5 has a degenerate ground state, whose spin–orbit lowering (about 13 kJ/mol to first order) is treated only roughly, and may be missed in part or wholly. Every method shares that error."], "products_less_reactants": {"enthalpy_at_298_K_kJ_per_mol": {"ωB97M-V": -22.1, "PBE0-D3(BJ)": -16.9, "r²SCAN-D4": -15.4, "ωB97M(2)": -21.3, "CCSD(T)": -24.0}, "agreement": "The 5 values agree on its sign. They span 9 kJ/mol, or 39% of ωB97M-V's.", "its_parts_kJ_per_mol": {"ωB97M-V electronic energy": -19.9, "spin–orbit shift": 5.1, "PBE0-D3(BJ) zero-point energy": -5.6, "heating to 298 K": -1.6}, "PBE0-D3(BJ)_entropy_at_298_K_J_per_mol_K": -4, "ωB97M-V_Gibbs_energy_at_1_bar_kJ_per_mol": {"298 K": -21, "500 K": -21, "700 K": -22}, "D3(BJ)_dispersion's_part_of_PBE0's_value_kJ_per_mol": 0.3}, "barrier": {"path": "One step, in the reactant's spin, in which one molecule of the co-reactant binds to the centre, and passes a hydrogen to the leaving ligand's donor atom. No other mechanism was searched, and one may be faster. Any complex of the two reactants isn't calculated here. Where a Lewis acid meets a base such as NH3 or H2O, the barrier from their complex can be higher by 100 kJ/mol or more.", "search": "It's the lowest found in 16 tries with the learned potential OrbMol-v2, refined in PBE0-D3(BJ). It was followed downhill to both sides in PBE0-D3(BJ) too.", "check_against_measurements": "This kind of step is unchecked, as the check had no such case. A check on 9 measured activation energies (of β-hydride elimination from alkyls of B, Al and Ga, and of the decay of SiH4, Si2H6 and GeH4) missed its marks, as only 5 gave a saddle in PBE0. With ωB97M-V added for such saddles, 9 of the same cases give one, and ωB97M-V is off by a mean of 10 kJ/mol (6.3%), and most on Si2H6, whose saddle lies under its products. Its changes between like molecules are 83% off, and too few are clear for a verdict.", "from_the_separate_reactants_to_the_saddle_without_tunnelling": {"enthalpy_at_298_K_kJ_per_mol": {"ωB97M-V": 15.2, "PBE0-D3(BJ)": 11.2, "r²SCAN-D4": 10.0, "ωB97M(2)": 14.1, "CCSD(T)": 15.2}, "agreement": "The 5 values agree on its sign. They span 5 kJ/mol, or 34% of ωB97M-V's.", "its_parts_kJ_per_mol": {"ωB97M-V electronic energy": 20.6, "spin–orbit shift": 4.0, "PBE0-D3(BJ) zero-point energy": -4.0, "heating to 298 K": -5.4}, "PBE0-D3(BJ)_entropy_at_298_K_J_per_mol_K": -148, "ωB97M-V_Gibbs_energy_at_1_bar_kJ_per_mol": {"298 K": 59, "500 K": 90, "700 K": 119}, "D3(BJ)_dispersion's_part_of_PBE0's_value_kJ_per_mol": -13.2}, "saddle_in_PBE0-D3(BJ)": {"imaginary_wavenumber_cm⁻¹": 302, "breaking": [{"bond": "N–H", "length_Å": 1.602, "order": 0.21}, {"bond": "W–Cl", "length_Å": 2.908, "order": 0.2}], "forming": [{"bond": "Cl–H", "length_Å": 1.374, "order": 0.69}, {"bond": "W–N", "length_Å": 1.994, "order": 0.85}], "moving_hydrogen's_intrinsic_charge_e": 0.24, "centre's_intrinsic_charge_e": 1.33, "atoms_Å": "W 0.000 0.000 0.000; Cl 0.354 -0.769 -2.141; Cl -2.665 0.843 -0.803; Cl -0.610 0.318 2.197; Cl 2.000 -0.769 0.637; Cl 0.347 2.168 -0.467; N -1.291 -1.517 0.093; H -2.363 -0.440 -0.415; H -1.665 -1.827 0.978; H -1.309 -2.228 -0.624"}}, "rates": {"method": "Transition-state theory for this one path, with no tunnelling or recrossing, for a free precursor molecule in 100 Pa of the co-reactant. It's capped where the step or its reverse would outrun the collisions of hard spheres 5 Å across. Where the two bind by over about 90 kJ/mol, most of the precursor can be held as their complex, and reacts more slowly than this. It's the forward rate alone, in the high-pressure limit, so a small molecule at a reactor's pressure can be far slower, and a surface far faster. The rates aren't checked against measurements, and an error of 10 kJ/mol changes one 8-fold at 300 °C. The methods share their entropies, whose error can be tenfold too, and isn't in the spread.", "200 °C": {"log10_of_the_rate_per_s": {"ωB97M-V": 0.5, "PBE0-D3(BJ)": 1.0, "r²SCAN-D4": 1.1, "ωB97M(2)": 0.7, "CCSD(T)": 0.5}, "spread_across_methods_in_powers_of_ten": 0.6, "in_ωB97M-V": {"set_by": "the saddle", "ΔH_kJ_per_mol": 16, "log10_of_the_prefactor_of_exp(−ΔH/RT)_per_s": 2.3}}, "300 °C": {"log10_of_the_rate_per_s": {"ωB97M-V": 0.9, "PBE0-D3(BJ)": 1.3, "r²SCAN-D4": 1.4, "ωB97M(2)": 1.0, "CCSD(T)": 0.9}, "spread_across_methods_in_powers_of_ten": 0.5, "in_ωB97M-V": {"set_by": "the saddle", "ΔH_kJ_per_mol": 17, "log10_of_the_prefactor_of_exp(−ΔH/RT)_per_s": 2.4}}, "400 °C": {"log10_of_the_rate_per_s": {"ωB97M-V": 1.2, "PBE0-D3(BJ)": 1.5, "r²SCAN-D4": 1.6, "ωB97M(2)": 1.3, "CCSD(T)": 1.2}, "spread_across_methods_in_powers_of_ten": 0.4, "in_ωB97M-V": {"set_by": "the saddle", "ΔH_kJ_per_mol": 18, "log10_of_the_prefactor_of_exp(−ΔH/RT)_per_s": 2.6}}}, "species": [{"species": "WCl5", "name": "tungsten pentachloride", "formula": "Cl5W", "spin": "doublet", "⟨S²⟩_in_ωB97M-V": 0.755, "starts_relaxed": {"by the learned potential": 16, "by DFT, until clearly higher": 6}, "in_PBE0-D3(BJ)": {"bonds_to_the_centre": [{"ligand": "Cl", "count": 2, "distances_Å": {"W–Cl": 2.3}, "bond_order": 0.88, "relaxed_force_constant_N_per_m": 226, "ligand's_intrinsic_charge_e": -0.32}, {"ligand": "Cl", "count": 2, "distances_Å": {"W–Cl": 2.233}, "bond_order": 1.04, "relaxed_force_constant_N_per_m": 250, "ligand's_intrinsic_charge_e": -0.21}, {"ligand": "Cl", "count": 1, "distances_Å": {"W–Cl": 2.219}, "bond_order": 1.07, "relaxed_force_constant_N_per_m": 264, "ligand's_intrinsic_charge_e": -0.18}], "angles_degrees": {"Cl–W–Cl": [89, 91, 116, 122, 177]}, "centre's_charge_e": {"intrinsic": 1.24, "Bader": 2.3}, "centre's_intrinsic_spin_population": 0.86, "dipole_moment_D": 0.67, "highest_filled_level_eV": -6.97, "orbital_gap_eV": 2.32, "zero_point_energy_kJ_per_mol": 17.0, "entropy_at_298_K_J_per_mol_K": 407, "strongest_harmonic_infrared_bands_[cm⁻¹,km/mol]": [[120, 22], [369, 156], [397, 149], [417, 9], [426, 81]], "atoms_Å": "W 0.000 0.000 0.000; Cl 0.737 0.326 -2.154; Cl -2.106 0.159 -0.725; Cl -0.787 -0.233 2.148; Cl 1.057 -1.947 0.122; Cl 0.979 1.917 0.596"}}, {"species": "NH3", "name": "ammonia", "formula": "H3N", "smiles": "N", "spin": "singlet"}, {"species": "WCl4(NH2)", "name": "amidotetrachlorotungsten", "formula": "H2Cl4NW", "spin": "doublet", "⟨S²⟩_in_ωB97M-V": 0.755, "starts_relaxed": {"by the learned potential": 24, "by DFT, until clearly higher": 5}, "in_PBE0-D3(BJ)": {"bonds_to_the_centre": [{"ligand": "Cl", "count": 2, "distances_Å": {"W–Cl": 2.249}, "bond_order": 0.97, "relaxed_force_constant_N_per_m": 247, "ligand's_intrinsic_charge_e": -0.26}, {"ligand": "Cl", "count": 2, "distances_Å": {"W–Cl": 2.31}, "bond_order": 0.84, "relaxed_force_constant_N_per_m": 213, "ligand's_intrinsic_charge_e": -0.35}, {"ligand": "NH2", "count": 1, "distances_Å": {"W–N": 1.883}, "bond_order": 1.25, "relaxed_force_constant_N_per_m": 485, "ligand's_intrinsic_charge_e": -0.1}], "angles_degrees": {"Cl–W–Cl": [91, 129, 174], "Cl–W–N": [87, 115]}, "centre's_charge_e": {"intrinsic": 1.33, "Bader": 2.37}, "centre's_intrinsic_spin_population": 0.89, "dipole_moment_D": 2.26, "highest_filled_level_eV": -6.77, "orbital_gap_eV": 2.6, "zero_point_energy_kJ_per_mol": 84.0, "entropy_at_298_K_J_per_mol_K": 408, "strongest_harmonic_infrared_bands_[cm⁻¹,km/mol]": [[359, 150], [404, 139], [612, 133], [1541, 64], [3535, 59]], "atoms_Å": "W 0.000 0.000 0.000; Cl 0.719 0.584 -2.049; Cl 0.943 1.895 0.927; Cl -1.155 -1.805 -0.863; Cl 0.986 -1.305 1.544; N -1.672 0.709 0.497; H -2.545 0.233 0.311; H -1.772 1.596 0.971"}}, {"species": "HCl", "name": "hydrogen chloride", "formula": "HCl", "smiles": "Cl", "spin": "singlet"}], "run_times": ["search over shapes, conformers and spins, with the learned potential OrbMol-v2, 4 runs (2 to 8 atoms): 9 to 24 s each on 4 vCPUs (AMD EPYC).", "PBE0-D3(BJ) relaxations and vibrations, in the DFT code, 3 runs (2 to 6 atoms): 4 to 1,772 s each on 4 vCPUs (AMD EPYC).", "single points in four functionals, with PBE0's charges and bond orders, in the DFT code, 3 runs (2 to 6 atoms): 8 to 186 s each on 4 vCPUs (AMD EPYC).", "PBE0-D3(BJ) relaxations and vibrations, in the DFT code (8 atoms): 1,376 s on 8 vCPUs (AMD EPYC).", "single points in four functionals, with PBE0's charges and bond orders, in the DFT code, 2 runs (8 to 10 atoms): 138 to 153 s each on 8 vCPUs (AMD EPYC).", "PBE0 single points without and with spin–orbit coupling, in the DFT code, 5 runs (2 to 10 atoms): 3 to 113 s each on 4 vCPUs (AMD EPYC).", "CCSD(T) in a triple-zeta basis, and MP2 in a quadruple-zeta one, in the DFT code, 2 runs (6 to 8 atoms): 639 to 707 s each on 16 vCPUs (AMD EPYC).", "CCSD(T) in a triple-zeta basis, and MP2 in a quadruple-zeta one, in the DFT code, 2 runs (2 to 4 atoms): 3 s each on 4 vCPUs (AMD EPYC).", "search for the saddle point, with the learned potential OrbMol-v2 (10 atoms): 132 s on 4 vCPUs (AMD EPYC).", "PBE0-D3(BJ) saddle search and vibrations, in the DFT code (10 atoms): 1,535 s on 8 vCPUs (AMD EPYC).", "CCSD(T) in a triple-zeta basis, and MP2 in a quadruple-zeta one, in the DFT code, in which at least one calculation stopped for want of memory (10 atoms): 228 s on 16 vCPUs (AMD EPYC).", "CCSD(T) in a triple-zeta basis, and MP2 in a quadruple-zeta one, in the DFT code (10 atoms): 965 s on 32 vCPUs (AMD EPYC)."]}